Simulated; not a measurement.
{"formula": "Nd10Au3As8O10", "space_group": "I4/m", "property": "surface energy and work function", "of": {"face": "(1 0 1)", "terminations": ["Nd, with O at 0.13 Å, As at 0.51 Å, O at 0.88 Å, Nd at 1.02 Å and Au at 1.26 Å beneath it as cut", "Nd, with As at 0.08 Å beneath it as cut"]}, "method": {"name": "r²SCAN on a slab", "program": "our DFT code", "known_error": "In our r²SCAN tests, work functions were 0.2 eV too low on average and up to 0.7 (37 faces of 16 crystals), and five elements' mean surface energies within 21% of measurement; compounds' are untested."}, "notes": ["The surface stress is rough: in our test on one face of a metal, it went from 0.8 to 1.9 N/m with the mesh and the thickness.", "The cut breaks 7.5 Nd–O (2.32 to 2.38 Å), 6.2 Nd–As (3.15 to 3.35 Å), 1.2 As–As (2.55 Å), 1.2 Au–As (2.61 Å) and 1.2 Nd–Au (3.32 Å) bonds per nm², for the two new faces together.", "The slab's two sides differ, so its energy and stress are their means, and any pair of numbers is in the order of the terminations.", "The slab is bare and stoichiometric. A learned potential (PET-OMat) chose its cut and starting positions, from which r²SCAN relaxed it, with its middle held. A reconstruction may have been missed, and no other thickness was tried.", "The values leave out spin–orbit coupling.", "The remaining notes are on the crystal's structure and ground state.", "Nd is calculated as trivalent, with its 4f electrons held in the core, so their moment and levels are left out. Its PAW file is pslibrary's, regenerated with an added f projector that was set by agreement with VASP.", "The ground state's values with spin–orbit coupling are our DFT code's without it, plus the changes that VASP finds in r²SCAN, since our DFT code can't add it with our PAW files that hold 4f electrons in the core."], "values": {"mean_surface_energy_J_per_m2": 0.92, "work_function_eV": [3.53, 3.73], "mean_tensile_surface_stress_averaged_over_directions_N_per_m": 0.8, "outer_atoms_move_out_from_slab_middle_A": [{"Nd": -0.47}, {"Nd": -0.19}]}, "structure": {"cell": {"a": 9.225, "c": 14.69}, "sites": [["Nd", "4e", 0, 0, 0.3388], ["Nd", "16i", 0.099, 0.2945, 0.1751], ["Au", "2a", 0, 0, 0], ["Au", "4c", 0, 0.5, 0], ["As", "8h", 0.1284, 0.7523, 0], ["As", "8h", 0.2633, 0.4042, 0], ["O", "4d", 0, 0.5, 0.25], ["O", "16i", 0.1007, 0.803, 0.2549]], "relaxed_in": "r²SCAN", "starting_structure": "a calculated one from the Materials Project", "slab": {"atoms": 62, "thickness_A": 15.6, "surface_cell": {"a": 9.23, "b": 9.82, "gamma": 118.0}}}, "ground_state": {"method": "r²SCAN", "program": "our DFT code", "energy_above_hull_meV_per_atom": 0, "magnetic_order_without_4f_moments": "none"}, "notes_on_the_results": {"notes": ["Another cut of this face gives 0.94 J/m², as the mean of its two sides."]}, "run_times": {"this_property": ["The learned potential PET-OMat, first guess at the structure, which DFT may not use (31 atoms): 7 s on 4 vCPUs (AMD EPYC).", "The learned potential PET-OMat, screening and relaxations of candidate slabs, 4 runs: from 1.9 min (at most 112 atoms, 1 face) to 5.1 min (at most 178 atoms, 7 faces) on 16 vCPUs, summing to 13 min.", "Our DFT code, r²SCAN relaxation in a fixed cell, 6 runs (cell with vacuum): from 92 s (62 atoms, 16 k-points, 6 steps) to 28 min (124 atoms, 8 k-points, 9 steps) on 16 vCPUs, summing to 56 min.", "Our DFT code, r²SCAN single point, 9 runs: from 2.0 min (31 atoms, 324 k-points) to 16 min (124 atoms, 18 k-points, cell with vacuum) on 16 vCPUs, summing to 63 min.", "Together these used 35 vCPU-hours.", "These runs were for 6 cuts of its faces together."]}}